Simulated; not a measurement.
{"formula": "Fe2VS4", "space_group": "Cm", "property": "band gap", "method": {"name": "HSE06, without phonons or spin–orbit coupling", "program": "dft", "known_error": "In our tests on 44 magnetic insulators of 3d metals, HSE06 missed the measured gap, mostly an edge of absorption, by 0.7 eV on average, and was usually too wide."}, "notes": ["Whether the gap is direct is judged in the zone of the magnetic cell, which is twice as large as the crystal's primitive cell and folds its bands.", "HSE06 can open a false gap in a magnetic chalcogenide, pnictide or intermetallic compound of V, Cr, Fe, Co or Ni that is really a metal, or make a real gap far too wide: in one of our tests three times the measured one.", "The remaining notes are on the crystal's structure and ground state.", "r²SCAN's large moments can open a gap in a chalcogenide or pnictide of Fe, Co or Ni that is really a metal, as FeSe is, though a real gap may also be over twice as wide.", "r²SCAN can choose the wrong magnetic order, or give one to a crystal that really has none."], "caution": "The crystal's structure or ground state is in some doubt; see the notes after the results.", "values": {"band_gap_eV": 1.01, "gap_type": "direct", "least_direct_gap_eV": 1.01}, "structure": {"cell": {"a": 12.536, "b": 3.454, "c": 5.974, "beta": 116.49}, "sites": [["Fe", "2a", 0, 0, 0], ["Fe", "2a", 0.2631, 0, 0.3152], ["V", "2a", 0.5137, 0, 0.5993], ["S", "2a", 0.1422, 0, 0.8535], ["S", "2a", 0.3743, 0, 0.7607], ["S", "2a", 0.6235, 0, 0.3295], ["S", "2a", 0.8946, 0, 0.2851]], "relaxed_in": "r²SCAN", "starting_structure": "a calculated one from the Alexandria database"}, "ground_state": {"method": "r²SCAN", "program": "dft", "energy_above_hull_meV_per_atom": 47, "band_gap_eV": 0.14, "magnetic_order": "antiferromagnetic"}, "notes_on_the_results": {"notes": ["The remaining notes are on the crystal's structure and ground state.", "Against the structure on which the magnetic orders were first compared, the lowest one's relaxation strains the crystal by up to 1.9% and shifts atoms by up to 0.10 Å."]}, "run_times": {"this_property": ["HSE06 single point with band energies (14 atoms, 36 k-points, bands at 8 k-points, spin-polarised): 72 s on 16 vCPUs (AMD EPYC)."]}}